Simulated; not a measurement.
{"formula": "Zr3Mn4Si4", "space_group": "Immm", "property": "relaxed structure and formation energy", "method": {"name": "r²SCAN", "program": "dft", "known_error": "On magnetic metals in our tests, it missed measured formation enthalpies by 0.08 eV per atom and volumes by 2% on average. Its competing phases and elements may have used any of our builds. Put on one zero, their energies agreed within 0.13 meV per atom in nine of ten, but about one magnetic run in fifty ended in another state."}, "notes": ["A learned potential took the relaxation's first steps, and DFT finished it. No distortion of lower symmetry was looked for, except any that an order of spins or orbitals brings, so the crystal may be unstable against one.", "The hull is built from a list of measured and predicted phases of these elements, in the same method. Most of those were relaxed by a learned potential and then loosely by DFT, which in a few left the potential's cell as it was.", "In our tests the cohesive energies of 22 transition metals missed by 0.4 eV per atom on average, and a compound carries its elements' errors in proportion.", "The states at the Fermi level are averaged over about 0.1 eV.", "A label such as Zr1 counts that element's sites, in the structure's order.", "The formation energy is relative to ω-Zr (lower in r²SCAN than its usual form), antiferromagnetic δ-Mn (lower in r²SCAN than its usual form) and diamond Si.", "Our list of phases has no other structure of this formula, so none was compared.", "r²SCAN can give a metal moments that are too large, or that the real one lacks, and can choose the wrong order."], "values": {"formation_energy_eV_per_atom": -0.667, "energy_above_hull_meV_per_atom": 33, "cohesive_energy_eV_per_atom": 5.09, "band_gap_eV": 0.0, "states_at_fermi_level_per_eV_per_atom": 0.4, "unenhanced_sommerfeld_coefficient_mJ_per_K2_per_mol_of_atoms": 0.94, "density_g_per_cm3": 5.87, "volume_Å3_per_atom": 15.58, "magnetic_order": "antiferromagnetic", "kind_of_order_is_decided_in_this_method": true, "net_moment_μB_per_formula_unit": 0.0, "dimensions_of_bonding": 3, "is_polar": false, "nearest_neighbours_Å": {"Mn–Si": 2.41, "Zr–Si": 2.82}, "neighbours": {"Zr1": "6 Si at 2.86 Å, 8 Mn at 3.27 Å and 4 Zr at 3.75 Å", "Zr2": "6 Si (4 at 2.82 and 2 at 2.83 Å), 6 Mn (4 at 2.91 and 2 at 2.96 Å) and 3 Zr (1 at 3.25 and 2 at 3.75 Å) [2 more Si at 3.60 Å]", "Mn": "4 Si (2 at 2.41, 1 at 2.42 and 1 at 2.50 Å), 3 Mn (1 at 2.62 and 2 at 2.88 Å) and 5 Zr (2 at 2.91, 1 at 2.96 and 2 at 3.27 Å)", "Si1": "2 Mn at 2.42 Å, 1 Si at 2.53 Å and 6 Zr (4 at 2.82 and 2 at 2.86 Å)", "Si2": "6 Mn (4 at 2.41 and 2 at 2.50 Å) and 3 Zr (2 at 2.83 and 1 at 2.86 Å)"}, "lowest_mixture_of_other_formulas": [{"formula": "ZrMnSi", "space_group": "Pnma", "share_of_atoms": 0.545, "formation_energy_eV_per_atom": -0.768, "structure_is_from": "the Materials Project"}, {"formula": "ZrMn2Si2", "space_group": "I4/mmm", "share_of_atoms": 0.455, "formation_energy_eV_per_atom": -0.619, "structure_is_by_analogy": true}], "energy_above_that_mixture_meV_per_atom": 33}, "structure": {"cell": {"a": 3.866, "b": 6.755, "c": 13.121}, "sites": [["Zr", "2a", 0, 0, 0], ["Zr", "4j", 0.5, 0, 0.3763], ["Mn", "8l", 0, 0.306, 0.326], ["Si", "4h", 0, 0.1876, 0.5], ["Si", "4i", 0, 0, 0.2184]], "relaxed_in": "r²SCAN", "before_relaxation": {"source": "a calculated one from the Alexandria database", "space_group": "Immm", "cell": {"a": 3.76, "b": 6.773, "c": 13.004}, "sites": [["Zr", "2a", 0, 0, 0], ["Zr", "4j", 0.5, 0, 0.3762], ["Mn", "8l", 0, 0.3056, 0.3238], ["Si", "4h", 0, 0.1927, 0.5], ["Si", "4i", 0, 0, 0.2218]]}}, "notes_on_the_results": {"notes": ["The relaxed crystal is itself among the listed phases, one from Alexandria."]}, "run_times": {"relaxation_and_ground_state": ["The learned potential PET-OMat, first guess at the structure, which DFT may not use (11 atoms): 10 s on 4 vCPUs (Intel Xeon).", "r²SCAN single point, 23 runs: from 5 s (11 atoms, 192 k-points, light settings) to 3.8 min (22 atoms, 270 k-points, spin-polarised) on 4 vCPUs, summing to 14 min.", "r²SCAN single point, 3 runs (spin-polarised, light settings): from 9 s to 13 s (both of those: 22 atoms, 96 k-points) on 16 vCPUs, summing to 33 s.", "r²SCAN relaxation, 2 runs (spin-polarised, 6 steps): 37 s (11 atoms, 240 k-points) and 2.2 min (22 atoms, 112 k-points) on 4 vCPUs (Intel Xeon 6975P-C).", "r²SCAN relaxation (22 atoms, 120 k-points, spin-polarised, 6 steps): 78 s on 16 vCPUs (Intel Xeon Platinum 8259CL).", "r²SCAN single point (11 atoms, 192 k-points, spin-polarised, light settings): 31 s on 4 vCPUs (Intel Xeon Platinum 8488C).", "r²SCAN single point with band energies (22 atoms, 270 k-points, bands at 144 k-points, spin-polarised): 60 s on 16 vCPUs (AMD EPYC).", "Together these used 1.9 vCPU-hours."]}}